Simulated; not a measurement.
{"formula": "BP", "space_group": "F-43m", "property": "the band gap as a Kohn–Sham gap plus an explicit derivative discontinuity", "method": {"name": "the GLLB-SC potential, starting from the crystal as relaxed in r²SCAN", "program": "GPAW 26.7.0", "run_in": "GLLB-SC", "in_general": "Kuisma and colleagues' potential (2010) models exact exchange, and jumps when an electron is added. It runs self-consistently on the ground state's structure, in any antiferromagnetic order, without spin–orbit coupling. Against measured gaps (Tran and Blaha's list, 2017), at measured cells, ours err by 0.35 eV without bias for 29 common s–p semiconductors. They average 0.8 eV too high for 19 wide-gap insulators, and 0.9 too low for four copper(I) compounds. GPAW gives the levels and the discontinuity, and our own scripts find the band edges. Any check in JDFTx uses pseudopotentials from an atomic solver of our own, since it can't read GPAW's files."}, "values": {"band_gap_in_GLLB-SC_in_eV": 1.84, "excess_of_the_least_direct_gap_over_the_band_gap_in_GLLB-SC_in_eV": 2.26}, "structure": {"cell": {"a": 4.537}, "sites": [["B", "4a", 0, 0, 0], ["P", "4c", 0.25, 0.25, 0.25]], "relaxed_in": "r²SCAN", "starting_structure": "a measured one from the Crystallography Open Database"}, "notes_on_the_results": {"notes": ["Band gap in GLLB-SC, by GPAW, on the structure that r²SCAN gave: 1.84 eV, indirect, from Γ to a point near k = (0.85, 0, 0). The least direct gap is 4.10 eV, at Γ. Here k is in the reciprocal axes of the conventional cell.", "The Kohn–Sham levels lie 1.32 eV apart, and the derivative discontinuity raises the empty ones by 0.52 eV.", "Band gap in r²SCAN itself, by our DFT code in the ground state: 1.41 eV, indirect, from Γ to a point near k = (0.83, 0, 0)."]}, "run_times": {"this_calculation": ["GPAW, GLLB-SC ground state and band-edge search (2 atoms, 7×7×7 k-mesh): 13 s on 16 vCPUs (AMD EPYC)."]}}